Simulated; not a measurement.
{"formula": "BaPuO4", "space_group": "Pbcm", "property": "relaxed structure and formation energy", "method": {"name": "r²SCAN+U (U = 1 eV on Pu)", "program": "dft", "known_error": "On 18 oxides and halides of Np and Pu in our tests, each left out of the fit of its elements' energies, it missed measured formation enthalpies by 0.04 eV per atom on average, but, partly against estimated enthalpies, it put some halides 0.05 to 0.27 too low."}, "notes": ["A learned potential took the relaxation's first steps, and DFT finished it. No distortion of lower symmetry was looked for, except any that an order of spins or orbitals brings, so the crystal may be unstable against one.", "The values with spin–orbit coupling rest on a further run, with no atom moved and the spins started along c. All the others leave it out.", "The hull is built from a list of measured and predicted phases of these elements, in the same method. Most of those were relaxed by a learned potential and then loosely by DFT, which in a few left the potential's cell as it was.", "The energies of the metals with a U, and of O₂, F₂ and Cl₂, each have a shift that is fitted to measured formation enthalpies.", "The density takes Pu's mass number as 244.", "A label such as O1 counts that element's sites, in the structure's order.", "The formation energy is relative to bcc Ba, Pu's fitted energy and O₂'s fitted energy.", "The moments on plutonium are the spins alone, without the orbital moment, which opposes the spin and is usually as large or larger. The real moments on plutonium, and their order, may be quite different, or they may vanish.", "Plutonium has no stable isotope, so this crystal is radioactive.", "The formation energy isn't corrected for spin–orbit coupling.", "In our tests on NpO₂ and PuO₂, the gap in r²SCAN+U was 0.9 to 1.4 eV too narrow (against the measured gaps in McCleskey et al., J. Appl. Phys. 113, 013515, 2013).", "With spin–orbit coupling a gap in r²SCAN+U is usually too narrow, so it needn't be nearer the real one than the gap without.", "r²SCAN+U can choose the wrong magnetic order, or give one to a crystal that really has none."], "caution": "Some of these results are doubtful; see the notes after them.", "structure": {"cell": {"a": 5.646, "b": 8.151, "c": 8.277}, "sites": [["Ba", "4d", 0.47, 0.2003, 0.25], ["Pu", "4a", 0, 0, 0], ["O", "4c", 0.1548, 0.25, 0], ["O", "4d", 0.1201, 0.5253, 0.25], ["O", "8e", 0.2917, 0.5743, 0.571]], "relaxed_in": "r²SCAN+U (U = 1 eV on Pu)", "before_relaxation": {"source": "a calculated one from the Alexandria database", "space_group": "Pbcm", "cell": {"a": 5.789, "b": 8.183, "c": 8.247}, "sites": [["Ba", "4d", 0.4759, 0.1973, 0.25], ["Pu", "4a", 0, 0, 0], ["O", "4c", 0.1456, 0.25, 0], ["O", "4d", 0.1192, 0.5252, 0.25], ["O", "8e", 0.2942, 0.5736, 0.5683]]}}, "values": {"formation_energy_eV_per_atom": -2.996, "energy_above_hull_meV_per_atom": 0, "band_gap_eV": 1.17, "gap_is_direct": false, "least_direct_gap_eV": 1.21, "density_g_per_cm3": 7.77, "volume_Å3_per_atom": 15.87, "magnetic_order": "ferromagnetic", "kind_of_order_is_decided_in_this_method": false, "net_moment_μB_per_formula_unit": 2.0, "band_gap_with_spin_orbit_eV": 0.99, "dimensions_of_bonding": 3, "is_polar": false, "nearest_neighbours_Å": {"Pu–O": 1.85, "Ba–O": 2.72}, "neighbours": {"Ba": "10 O at 2.72 to 3.30 Å [1 more O at 3.62 Å]", "Pu": "6 O (2 at 1.85, 2 at 2.19 and 2 at 2.22 Å, the nearest two 180° apart) [PuO₆ octahedron, uneven bonds]", "O1": "2 Pu at 2.22 Å (134° apart) and 2 Ba at 2.76 Å", "O2": "2 Pu at 2.19 Å (142° apart) and 2 Ba at 2.72 and 3.30 Å", "O3": "1 Pu at 1.85 Å and 3 Ba (1 at 2.72, 1 at 2.87 and 1 at 3.15 Å)"}, "shortest_distances_of_other_pairs_Å": {"Ba–Pu": 3.74}, "lowest_mixture_of_other_formulas": [{"formula": "BaPu2O7", "space_group": "I4_1/amd", "share_of_atoms": 0.556, "formation_energy_eV_per_atom": -2.858, "structure_is_by_analogy": true}, {"formula": "Ba2PuO5", "space_group": "C2/c", "share_of_atoms": 0.444, "formation_energy_eV_per_atom": -3.037, "structure_is_from": "Alexandria"}], "energy_above_that_mixture_meV_per_atom": -59}, "notes_on_the_results": {"notes": ["Another state ties with parallel spins, which are shown by convention.", "Through its 10 O, Ba shares faces with 4 Ba, edges with 2 Ba and 6 Pu, and corners with 2 Pu. Through its 6 O, Pu shares edges with 6 Ba, and corners with 2 Ba and 4 Pu (Pu–O–Pu 134 to 142°).", "Learned potentials relaxed some other structures of this formula and put them higher, and DFT didn't calculate them. The nearest is in space group R-3m, and is estimated to lie about 160 meV per atom higher.", "The relaxed crystal is itself among the listed phases, one built by analogy with a form of BaNpO₄.", "The magnetic order is undecided, since the lowest states are too close to rank with confidence.", "Occupations of the f shells' natural orbitals, out of 1 for each spin, with U = 1 eV on Pu: Pu, majority 0.99, 0.97, 0.61, 0.34, 0.31, 0.21, 0.19 and minority 0.46, 0.22 × 2, 0.14, 0.13, 0.07, 0.00. These 5f orbitals are found without spin–orbit coupling, which would mix them, so the real states are combinations of them.", "The electrons with a U may settle in several states, and this is the lowest that a search found in this cell.", "The band gap is indirect, from Γ to a point near k = (0.5, 0, 0.33). Both edges of the gap belong to the majority spin. The least direct gap within one spin lies at Γ. Here k is in the reciprocal axes of the conventional cell."]}, "run_times": {"relaxation_and_ground_state": ["The learned potential PET-OMat, first guess at the structure, which DFT may not use (24 atoms): 11 s on 4 vCPUs (AMD EPYC).", "r²SCAN+U single point, 11 runs (24 atoms): from 32 s (24 k-points, light settings) to 2.3 min (24 k-points, spin-polarised, light settings) on 4 vCPUs (Intel Xeon), summing to 18 min.", "r²SCAN+U single point, 18 runs (spin-polarised): from 20 s (48 atoms, 18 k-points, light settings) to 3.1 min (48 atoms, 16 k-points, light settings) on 16 vCPUs, summing to 32 min.", "r²SCAN+U search for the lowest filling of the orbitals, 2 runs (24 atoms, 8 k-points, spin-polarised, light settings): 63 s to 5.0 min each on 4 vCPUs (Intel Xeon).", "r²SCAN+U relaxation (24 atoms, 24 k-points, spin-polarised, 7 steps): 3.6 min on 16 vCPUs (Intel Xeon).", "r²SCAN+U single point with band energies, 3 runs (24 atoms, spin-polarised): from 24 s (16 k-points, bands at 16 k-points) to 57 s (128 k-points, bands at 11 k-points) on 16 vCPUs, summing to 2.2 min.", "r²SCAN+U+SOC single point with band energies, 2 runs (24 atoms, 16 k-points): 5.3 min (bands at 16 k-points) and 34 min (with a search for the band edges over many further k-points) on 16 vCPUs (Intel Xeon).", "Together these used 22 vCPU-hours."]}}